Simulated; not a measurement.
{"formula": "ZnGaAlS4", "space_group": "I-4", "property": "spin–orbit splittings at the band edges", "method": {"name": "r²SCAN with spin–orbit coupling", "program": "dft", "known_error": "In our tests on 11 semiconductors with no atom heavier than tellurium, r²SCAN's split-off energies were typically 5% under the measured ones (in Carrier and Wei, arXiv:cond-mat/0403409), while its gaps are usually too narrow, and its spin splittings have had only one test against measurement (Sakano et al., arXiv:1205.3005)."}, "notes": ["The bands, and so the gap, were made self-consistent with spin–orbit coupling, with no atom moved.", "The remaining notes are on the crystal's structure and ground state.", "The gap in r²SCAN is typically 20 to 30% too narrow, by our tests."], "values": {"r²SCAN_gap_without_the_coupling_eV": 3.5, "r²SCAN_gap_with_the_coupling_eV": 3.48, "valence_top_at": "Γ", "conduction_bottom_at": "Γ", "valence_split_off_energy_eV": 0.073, "valence_spin_splitting_meV": 0, "valence_spin_splitting_coefficient_α_eV_Å": 0.1, "conduction_spin_splitting_meV": 0, "conduction_spin_splitting_coefficient_α_eV_Å": "under 0.05"}, "structure": {"cell": {"a": 5.311, "c": 10.383}, "sites": [["Zn", "2a", 0, 0, 0], ["Ga", "2c", 0, 0.5, 0.25], ["Al", "2b", 0, 0, 0.5], ["S", "8g", 0.2406, 0.2466, 0.6284]], "relaxed_in": "r²SCAN", "starting_structure": "a calculated one from the Materials Project"}, "ground_state": {"method": "r²SCAN", "program": "dft", "energy_above_hull_meV_per_atom": 3, "magnetic_order": "none"}, "notes_on_the_results": {"notes": ["Without the coupling, the valence edge at Γ has three levels within 34 meV. With it, the second pair of levels there lies 26 meV lower than the first, and the third 90 meV lower. That fits one threefold level which the crystal field has split, with a split-off energy of 73 meV, though the levels' orbitals weren't examined.", "Without the coupling, the conduction edge isn't a threefold level that lies clear of the other bands, so it gets no split-off energy.", "Spins at the valence edge: the band's two branches lie within 1 meV of each other. Near Γ they part by 2αk, with a linear coefficient α of 0.10 eV Å across [0 0 1] and next to nothing along it. The spins turn the opposite way to k as k goes round the point, in Dresselhaus's pattern. Their component along any one axis makes up at most 50% of their squared length, with each direction of k weighted by its splitting squared. Rashba's pattern makes up 0% of the spins' squared length, with the same weights.", "Spins at the conduction edge: the band's two branches lie within 1 meV of each other. Near Γ they have no splitting that is linear in k, or one with a coefficient under 0.05 eV Å."]}, "run_times": {"this_property": ["r²SCAN+SOC single point with band energies (7 atoms, 75 k-points, with a search for the band edges over many further k-points): 16 s on 16 vCPUs (AMD EPYC)."]}}